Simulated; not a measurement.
{"formula": "CoTiO3", "space_group": "R-3", "property": "a calculation that gave no result", "of": "the optical frequencies, with the atoms that move in each", "method": {"name": "lattice dynamics at Γ, starting from the crystal as relaxed in BEEF-vdW", "program": "VASP 6.6.1", "in_general": "The harmonic frequencies at the zone centre of the primitive cell are calculated in the ground state's own method and magnetic order, for a metal or an insulator. They leave out the longitudinal shift, anharmonicity and the rest of the zone, so they can't show that a crystal is stable. Against 15 or more crystals' measurements, r²SCAN's and HSE06's highest frequency was typically 2 or 3% off, more if soft. Our DFT code gives the force constants, or VASP the forces on displaced atoms, from which our own scripts take them. The scripts impose the crystal's symmetry and the acoustic sum rule, and find the modes."}, "notes": ["Its times may leave out other runs that it had begun."], "structure": {"cell": {"a": 5.103, "c": 14.053}, "sites": [["Co", "6c", 0, 0, 0.1446], ["Ti", "6c", 0, 0, 0.3556], ["O", "18f", 0.0169, 0.368, 0.9207]], "relaxed_in": "BEEF-vdW", "starting_structure": "a measured one from the Crystallography Open Database"}, "notes_on_the_results": {"notes": ["It was stopped before it finished."]}, "run_times": {"this_calculation": ["VASP, BEEF-vdW forces in one displaced cell for Γ phonons, 3 runs (20 atoms, 242 k-points, spin-polarised): 40 to 49 min each on 16 vCPUs (AMD EPYC), summing to 2.2 h.", "VASP, BEEF-vdW forces in one displaced cell for Γ phonons, unfinished (20 atoms, 242 k-points, spin-polarised): 4.0 h on 16 vCPUs (AMD EPYC).", "Together these used 100 vCPU-hours."]}}